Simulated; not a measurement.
{"formula": "Pt3Ga", "space_group": "I4/mcm", "property": "surface energy and work function", "of": {"face": "(1 1 0)", "termination": "half a plane of Pt, with Pt at 0.34 Å beneath it as cut"}, "method": {"name": "r²SCAN on a slab", "program": "dft", "known_error": "In our r²SCAN tests, work functions were 0.2 eV too low on average and up to 0.7 (37 faces of 16 crystals), and five elements' mean surface energies within 21% of measurement; compounds' are untested."}, "notes": ["The surface stress is rough: in our test on one face of a metal, it went from 0.8 to 1.9 N/m with the mesh and the thickness.", "The cut leaves half of one plane on each side, and a face that ends in a whole plane can have very different values.", "The cut breaks 38.9 Pt–Pt (2.79 to 2.80 Å) and 25.9 Pt–Ga (2.75 to 3.02 Å) bonds per nm², for the two new faces together.", "The slab is bare and stoichiometric. A learned potential (PET-OMat) chose its cut and starting positions, from which r²SCAN relaxed it. A reconstruction may have been missed, and no other thickness was tried.", "The values leave out spin–orbit coupling.", "The remaining notes are on the crystal's structure and ground state.", "A measured crystal that otherwise matches it is reported with a distortion to a lower symmetry, which the calculated one lacks."], "values": {"surface_energy_J_per_m2": 2.06, "work_function_eV": 5.1, "tensile_surface_stress_averaged_over_directions_N_per_m": 1.2, "outer_atoms_move_out_from_slab_middle_A": {"Pt": -0.28}}, "structure": {"cell": {"a": 5.495, "c": 7.935}, "sites": [["Pt", "4a", 0, 0, 0.25], ["Pt", "8h", 0.2063, 0.7063, 0], ["Ga", "4b", 0, 0.5, 0.25]], "relaxed_in": "r²SCAN", "starting_structure": "a calculated one from the Materials Project", "slab": {"atoms": 24, "thickness_A": 11.7, "surface_cell": {"a": 5.55, "b": 5.55, "gamma": 91.2}}}, "ground_state": {"method": "r²SCAN", "program": "dft", "energy_above_hull_meV_per_atom": 0, "magnetic_order": "none"}, "notes_on_the_results": {"notes": ["Another cut of this face gives 1.91 J/m², as the mean of its two sides."]}, "run_times": {"this_property": ["The learned potential PET-OMat, first guess at the structure, which DFT may not use (8 atoms): 10 s on 4 vCPUs (AMD EPYC).", "The learned potential PET-OMat, screening and relaxations of candidate slabs, 3 runs (at most 112 atoms): from 30 s (1 face) to 3.5 min (12 faces) on 16 vCPUs (AMD EPYC), summing to 4.8 min.", "r²SCAN relaxation in a fixed cell, 5 runs (24 atoms, 49 k-points, cell with vacuum, 5 steps): 20 to 38 s each on 16 vCPUs, summing to 2.4 min.", "r²SCAN single point, 5 runs (24 atoms, 100 k-points, cell with vacuum): 34 to 74 s each on 16 vCPUs, summing to 4.7 min.", "r²SCAN single point, 3 runs (8 atoms): from 2.2 min (1,500 k-points) to 2.7 min (1,700 k-points) on 4 vCPUs (Intel Xeon), summing to 7.4 min.", "Together these used 3.7 vCPU-hours.", "These runs were for 5 cuts of its faces together."]}}